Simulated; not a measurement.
{"material": "amorphous Sc₀.₆B₀.₄O₁.₅ on GaN", "family": "amorphous insulators on GaN and silicon carbide", "design": {"channel": "GaN", "host": "Sc", "guest": "B", "share": 0.4, "nitrogen": 0}, "what": "one cell of amorphous Sc₀.₆B₀.₄O₁.₅", "formula": "Sc28B18O69", "method": "Quenched from the melt with the learned potential PET-MAD, which also gave the vibrations, and relaxed with its cell in r²SCAN (our DFT code). The gap with vibrations is from one snapshot, so its difference from the gap at rest is noisy. A gap is at Γ. It passes over one filled level for every 20 anions, and up to as many empty ones that are spread over fewer than ten atoms. The optical permittivity is from r²SCAN in VASP.", "check_against_measurements": {"summary": "Barriers for holes were compared with 18 photoemission values from three groups, mostly of simple oxides on GaN. A change of insulator within one group's values was 0.63 eV off, against 1.03 eV for predicting no change, but among the metal oxides alone it was hardly better than predicting no change. Barriers for electrons failed the same check (1.6 eV off, no better than no change), and oxynitrides, the interface's own dipole and the other properties are unchecked.", "properties": {"barrier for holes": {"bar": "missed, with an error in a change of 0.63 eV, where 0.5 was allowed and predicting no change gives 1.03", "least_change_taken_as_resolved": "0.65 eV"}}, "failed": {"barrier for electrons": "an error in a change of 1.63 eV, against a bar of 0.50 and 1.60 for predicting no change"}}, "known_limit": "Against 12 measured cases on GaN and SiC, ten of this method's conduction edges were within about 0.8 eV, as often high as low. MgO's was about 3 eV too low, and that of an oxide of Al and Ti 1.5 eV too high. So a change in the barrier for electrons between insulators was no better than predicting none.", "caveats": ["By our own rule, a cell is partly crystallised if its cations' strongest Bragg peak is over half a perfect crystal's. Glassy ones have 0.15 to 0.4 of it, and some lie between.", "The hybrid's gaps of these glasses can miss those of real films by about 2 eV either way. Silica's is 9.9 eV against a measured 8.9 (Afanas'ev and Stesmans, 2000), and MgO's barriers on GaN are 2.3 eV for holes and 0.1 for electrons, against a measured 1.2 and 2.8 (Supardan and colleagues, 2019)."], "quench_ps": 13.8, "partly_crystallised": false, "density_g_cm3": 2.853, "optical_permittivity_zz": 3.118, "gap_ev": {"r2scan": 4.462, "hse06": 5.787, "dielectric_dependent_pbe0": 7.309, "dielectric_dependent_pbe0_with_vibrations": 6.893}, "cations": {"B": {"anions_around": 3.056, "median_bond_angstrom": 1.378}, "Sc": {"anions_around": 6.107, "median_bond_angstrom": 2.121}}, "largest_force_left_ev_angstrom": 0.06, "structure_from_learned_potential": {"lattice_angstrom": [[11.495, 0.0, 0.0], [0.0, 11.495, 0.0], [0.0, 0.0, 11.495]], "sites_fractional": [["B", 0.7597, 0.3045, 0.7271], ["O", 0.3021, 0.0696, 0.8465], ["O", 0.1185, 0.3415, 0.4066], ["O", 0.4852, 0.6871, 0.1574], ["O", 0.3374, 0.0635, 0.5326], ["O", 0.2183, 0.1397, 0.3826], ["B", 0.4298, 0.6495, 0.2554], ["B", 0.3461, 0.5307, 0.7432], ["O", 0.3072, 0.8226, 0.5429], ["Sc", 0.5946, 0.8288, 0.9224], ["O", 0.4212, 0.8061, 0.9276], ["O", 0.5359, 0.0698, 0.4309], ["Sc", 0.0801, 0.1784, 0.4858], ["Sc", 0.3623, 0.9619, 0.9761], ["Sc", 0.9958, 0.8726, 0.4575], ["O", 0.4363, 0.4512, 0.7326], ["O", 0.7414, 0.5694, 0.5422], ["Sc", 0.3778, 0.6558, 0.9985], ["O", 0.5767, 0.8546, 0.5595], ["O", 0.7252, 0.2668, 0.2296], ["Sc", 0.405, 0.3919, 0.1901], ["B", 0.0177, 0.6037, 0.8908], ["O", 0.8934, 0.878, 0.8784], ["O", 0.8201, 0.7089, 0.2197], ["B", 0.7792, 0.17, 0.8949], ["Sc", 0.6435, 0.7564, 0.2182], ["O", 0.7506, 0.1291, 0.4351], ["O", 0.2364, 0.4182, 0.2507], ["O", 0.1385, 0.1751, 0.1514], ["O", 0.6594, 0.8861, 0.0892], ["O", 0.4352, 0.5354, 0.292], ["O", 0.5586, 0.2939, 0.4397], ["O", 0.9526, 0.7673, 0.0453], ["O", 0.4134, 0.2236, 0.2663], ["Sc", 0.5891, 0.1834, 0.3041], ["Sc", 0.3645, 0.5797, 0.4577], ["O", 0.9436, 0.0586, 0.4815], ["O", 0.9084, 0.2586, 0.4758], ["O", 0.0921, 0.6132, 0.8041], ["B", 0.1399, 0.3733, 0.2952], ["B", 0.326, 0.1683, 0.9195], ["O", 0.1853, 0.5791, 0.4533], ["Sc", 0.5224, 0.3961, 0.5871], ["O", 0.9104, 0.6688, 0.8779], ["O", 0.3266, 0.4776, 0.0556], ["O", 0.6893, 0.0078, 0.6201], ["Sc", 0.703, 0.3571, 0.0705], ["B", 0.647, 0.582, 0.9606], ["O", 0.0617, 0.8651, 0.2889], ["O", 0.8839, 0.4801, 0.3958], ["B", 0.6294, 0.9075, 0.6536], ["Sc", 0.8011, 0.1033, 0.1638], ["Sc", 0.4285, 0.4183, 0.9197], ["Sc", 0.8534, 0.6017, 0.0619], ["O", 0.6863, 0.323, 0.6305], ["B", 0.641, 0.5946, 0.4808], ["O", 0.8097, 0.9675, 0.2734], ["O", 0.2781, 0.5586, 0.6468], ["Sc", 0.8717, 0.3558, 0.2848], ["Sc", 0.3171, 0.1612, 0.6933], ["B", 0.2578, 0.0312, 0.4376], ["O", 0.1612, 0.9708, 0.4973], ["Sc", 0.709, 0.9402, 0.4314], ["O", 0.24, 0.6947, 0.1034], ["O", 0.0492, 0.3551, 0.2119], ["O", 0.8357, 0.0696, 0.8653], ["O", 0.3403, 0.2685, 0.8586], ["O", 0.9435, 0.1868, 0.2285], ["O", 0.8328, 0.8204, 0.4603], ["O", 0.533, 0.5722, 0.9331], ["O", 0.3429, 0.1451, 0.0332], ["O", 0.0278, 0.5472, 0.9971], ["O", 0.528, 0.3634, 0.0657], ["O", 0.2759, 0.9398, 0.1222], ["O", 0.5319, 0.565, 0.5235], ["O", 0.3089, 0.9635, 0.3428], ["Sc", 0.1859, 0.4121, 0.5564], ["O", 0.3669, 0.7222, 0.33], ["Sc", 0.9168, 0.8621, 0.1885], ["Sc", 0.3898, 0.2213, 0.4489], ["Sc", 0.8686, 0.4315, 0.5675], ["O", 0.5336, 0.9977, 0.9841], ["O", 0.0113, 0.682, 0.4462], ["Sc", 0.6214, 0.1584, 0.5665], ["Sc", 0.8352, 0.6491, 0.3938], ["O", 0.104, 0.8147, 0.6034], ["O", 0.5828, 0.867, 0.3298], ["O", 0.7168, 0.228, 0.8099], ["O", 0.356, 0.3983, 0.4931], ["O", 0.4624, 0.2226, 0.6291], ["O", 0.0936, 0.612, 0.2674], ["O", 0.6543, 0.6427, 0.3719], ["O", 0.0324, 0.4839, 0.6038], ["B", 0.8637, 0.1469, 0.4647], ["B", 0.2007, 0.8659, 0.5552], ["O", 0.8636, 0.3536, 0.7263], ["O", 0.6261, 0.8684, 0.7642], ["Sc", 0.1084, 0.6382, 0.6366], ["O", 0.7262, 0.4938, 0.9582], ["B", 0.046, 0.2293, 0.1901], ["O", 0.3239, 0.5655, 0.8529], ["B", 0.9217, 0.7769, 0.9327], ["B", 0.6002, 0.9899, 0.0833], ["Sc", 0.4496, 0.9003, 0.4458], ["B", 0.8773, 0.9827, 0.9359], ["O", 0.8259, 0.4575, 0.1538], ["O", 0.7756, 0.2077, 0.0068], ["O", 0.6902, 0.6873, 0.0019], ["O", 0.1815, 0.2423, 0.6145], ["B", 0.0947, 0.6215, 0.3842], ["Sc", 0.2269, 0.818, 0.2343], ["O", 0.8928, 0.9944, 0.0528], ["Sc", 0.2838, 0.1013, 0.2022], ["Sc", 0.1631, 0.5412, 0.1208], ["O", 0.6154, 0.0775, 0.1605]]}, "structure_after_r2scan": {"lattice_angstrom": [[11.45, 0.252, -0.521], [0.252, 11.599, -0.009], [-0.521, -0.009, 11.237]], "sites_fractional": [["B", 0.7696, 0.3189, 0.7443], ["O", 0.3051, 0.0719, 0.8305], ["O", 0.0951, 0.3528, 0.3819], ["O", 0.4823, 0.6776, 0.1572], ["O", 0.349, 0.0604, 0.5263], ["O", 0.2223, 0.1448, 0.3685], ["B", 0.4256, 0.6521, 0.2548], ["B", 0.3414, 0.5335, 0.737], ["O", 0.3179, 0.8082, 0.5217], ["Sc", 0.5901, 0.8248, 0.9316], ["O", 0.416, 0.8022, 0.9267], ["O", 0.5448, 0.0748, 0.4323], ["Sc", 0.081, 0.1822, 0.4608], ["Sc", 0.3565, 0.9601, 0.9674], ["Sc", 0.99, 0.8891, 0.442], ["O", 0.4323, 0.4529, 0.7327], ["O", 0.7416, 0.5762, 0.5617], ["Sc", 0.3674, 0.6556, 0.9958], ["O", 0.5878, 0.8576, 0.5625], ["O", 0.7428, 0.2612, 0.246], ["Sc", 0.4019, 0.395, 0.1983], ["B", 0.996, 0.6079, 0.8747], ["O", 0.8804, 0.8791, 0.8812], ["O", 0.8127, 0.7016, 0.2335], ["B", 0.7985, 0.1774, 0.9132], ["Sc", 0.6388, 0.7476, 0.2243], ["O", 0.7579, 0.1271, 0.455], ["O", 0.2258, 0.4046, 0.2329], ["O", 0.1195, 0.1519, 0.1271], ["O", 0.6782, 0.8779, 0.1026], ["O", 0.4145, 0.5443, 0.2978], ["O", 0.5616, 0.2973, 0.4395], ["O", 0.9349, 0.7516, 0.045], ["O", 0.4143, 0.2216, 0.2596], ["Sc", 0.5975, 0.188, 0.3074], ["Sc", 0.3558, 0.6219, 0.4647], ["O", 0.9591, 0.066, 0.504], ["O", 0.9097, 0.263, 0.4905], ["O", 0.069, 0.6316, 0.7936], ["B", 0.1258, 0.37, 0.2685], ["B", 0.3263, 0.1681, 0.9083], ["O", 0.1874, 0.5807, 0.4205], ["Sc", 0.5182, 0.4011, 0.5844], ["O", 0.8846, 0.6712, 0.8625], ["O", 0.3223, 0.4782, 0.0527], ["O", 0.6926, 0.0087, 0.64], ["Sc", 0.7049, 0.3519, 0.0807], ["B", 0.6367, 0.5737, 0.9655], ["O", 0.0644, 0.8515, 0.2791], ["O", 0.8654, 0.4809, 0.4088], ["B", 0.6335, 0.9111, 0.6655], ["Sc", 0.8217, 0.1003, 0.1907], ["Sc", 0.4223, 0.416, 0.9235], ["Sc", 0.8519, 0.5886, 0.0669], ["O", 0.693, 0.3305, 0.6396], ["B", 0.6371, 0.6008, 0.4943], ["O", 0.8463, 0.9621, 0.3063], ["O", 0.2749, 0.5705, 0.6329], ["Sc", 0.8889, 0.3571, 0.3016], ["Sc", 0.3269, 0.1659, 0.6819], ["B", 0.2647, 0.034, 0.426], ["O", 0.1735, 0.9695, 0.4774], ["Sc", 0.7158, 0.942, 0.4501], ["O", 0.2327, 0.6918, 0.1046], ["O", 0.0381, 0.338, 0.1785], ["O", 0.8515, 0.0777, 0.876], ["O", 0.3445, 0.2674, 0.8503], ["O", 0.9736, 0.1755, 0.2682], ["O", 0.8422, 0.821, 0.4879], ["O", 0.5202, 0.5652, 0.9416], ["O", 0.3378, 0.1451, 0.0256], ["O", 0.016, 0.5431, 0.9781], ["O", 0.5279, 0.3602, 0.0807], ["O", 0.269, 0.9418, 0.1051], ["O", 0.5288, 0.5728, 0.5312], ["O", 0.3139, 0.9698, 0.3288], ["Sc", 0.1906, 0.4194, 0.5318], ["O", 0.3769, 0.7396, 0.323], ["Sc", 0.9029, 0.8444, 0.1883], ["Sc", 0.3949, 0.2194, 0.4416], ["Sc", 0.8714, 0.4321, 0.5821], ["O", 0.5291, 0.9865, 0.0036], ["O", 0.0074, 0.6765, 0.4287], ["Sc", 0.6316, 0.1639, 0.58], ["Sc", 0.8293, 0.6516, 0.4149], ["O", 0.1198, 0.8154, 0.5827], ["O", 0.5931, 0.8754, 0.3271], ["O", 0.7322, 0.2447, 0.8289], ["O", 0.3566, 0.3925, 0.4863], ["O", 0.4733, 0.224, 0.6292], ["O", 0.0547, 0.5836, 0.2424], ["O", 0.6435, 0.649, 0.3827], ["O", 0.0404, 0.4865, 0.5951], ["B", 0.8716, 0.1508, 0.4862], ["B", 0.2117, 0.8611, 0.5333], ["O", 0.8717, 0.3689, 0.7505], ["O", 0.6203, 0.874, 0.7767], ["Sc", 0.0994, 0.644, 0.6268], ["O", 0.7176, 0.4851, 0.9589], ["B", 0.0447, 0.2139, 0.1843], ["O", 0.3107, 0.5641, 0.8458], ["B", 0.9001, 0.7713, 0.9284], ["B", 0.6141, 0.9819, 0.0984], ["Sc", 0.4608, 0.9045, 0.4342], ["B", 0.8761, 0.981, 0.9453], ["O", 0.8222, 0.4544, 0.1645], ["O", 0.7987, 0.2068, 0.0301], ["O", 0.6814, 0.677, 0.0088], ["O", 0.192, 0.249, 0.5901], ["B", 0.0801, 0.6143, 0.3585], ["Sc", 0.226, 0.8285, 0.2223], ["O", 0.8869, 0.985, 0.0669], ["Sc", 0.2806, 0.1031, 0.1877], ["Sc", 0.1568, 0.5404, 0.1065], ["O", 0.6399, 0.0719, 0.1715]]}, "run_times": ["r²SCAN and HSE06 on the channel's crystal in our DFT code (4 atoms): 11 s on 16 vCPUs (Intel Xeon).", "melt, quench and vibrations of the glass with PET-MAD, 6 runs (115 atoms): 1,455 to 3,035 s each on 4 vCPUs (AMD EPYC, Intel Xeon).", "r²SCAN relaxation of the glass in our DFT code, 6 runs (115 atoms): 181 to 1,124 s each on 16 vCPUs (AMD EPYC, Intel Xeon).", "levels of the glass in our DFT code, once with HSE06 and twice with dielectric-dependent PBE0, 6 runs (115 atoms): 339 to 747 s each on 16 vCPUs (AMD EPYC, Intel Xeon).", "melt and quench of the insulator on the channel with PET-MAD, 10 runs (302 atoms): 718 to 1,752 s each on 16 vCPUs (AMD EPYC, Intel Xeon).", "r²SCAN relaxation of the stack in our DFT code, 10 runs (392 atoms): 630 to 1,550 s each on 16 vCPUs (Intel Xeon)."]}